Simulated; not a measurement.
{"formula": "C7H5NOS", "space_group": "P-1", "property": "effective masses", "method": {"name": "r²SCAN+rVV10 without spin–orbit coupling or phonons, as the bare bands' conductivity masses, averaged over each edge's carriers at 300 K", "program": "The DFT code and BoltzTraP2 26.3.1"}, "notes": ["A carrier's mass is the harmonic mean over directions.", "The distance to the next band is the least at one k-point, among the states within 0.1 eV of the edge.", "A density-of-states mass gives the effective density of states at 300 K, and can lie under the conductivity mass where a band isn't parabolic.", "Values are capped at 50 mₑ. A heavier mass is only rough, and the interpolation's noise can make it far too light.", "Coordinates of k are in the reciprocal axes of the conventional cell.", "The remaining notes are on the crystal's structure and ground state.", "In a crystal of molecules, the gap in r²SCAN+rVV10 was typically 35 to 45% narrower than by G₀W₀ in our tests."], "values": {"electron_mass_mₑ": 4.1, "electron_masses_by_direction_mₑ": {"at 7° from the normal to the bc plane": 2.1, "at 5° from b": 4.2, "normal to the ab plane": "over 50"}, "electron_density_of_states_mass_mₑ": 4.4, "effective_density_of_conduction_states_at_300_K_per_cm3": 2.3e+20, "conduction_bottom_at": "zone-boundary point k = (0, 0, 0.5)", "distance_to_the_next_conduction_band_eV": 0.09, "hole_mass_mₑ": 7.9, "hole_masses_by_direction_mₑ": {"at 5° from the normal to the bc plane": 4.2, "along [011]": 9.8, "at 24° from [01−1]": 23}, "hole_density_of_states_mass_mₑ": 6.0, "effective_density_of_valence_states_at_300_K_per_cm3": 3.7e+20, "valence_top_at": "zone-boundary point k = (0, 0, 0.5)", "distance_to_the_next_valence_band_eV": 0.04}, "structure": {"cell": {"a": 6.853, "b": 7.898, "c": 11.899, "alpha": 100.39, "beta": 93.13, "gamma": 96.92}, "sites": [["C", "2i", 0.0133, 0.0059, 0.1783], ["C", "2i", 0.0256, 0.7278, 0.0549], ["C", "2i", 0.0729, 0.1298, 0.9093], ["C", "2i", 0.1976, 0.0013, 0.2326], ["C", "2i", 0.2087, 0.7221, 0.1081], ["C", "2i", 0.2078, 0.3204, 0.6959], ["C", "2i", 0.2373, 0.5204, 0.4123], ["C", "2i", 0.2663, 0.1017, 0.9533], ["C", "2i", 0.2749, 0.231, 0.5976], ["C", "2i", 0.293, 0.8582, 0.1966], ["C", "2i", 0.3265, 0.4607, 0.7669], ["C", "2i", 0.423, 0.5645, 0.3644], ["C", "2i", 0.4637, 0.288, 0.5697], ["C", "2i", 0.4902, 0.4786, 0.2639], ["H", "2i", 0.0429, 0.3735, 0.0147], ["H", "2i", 0.0607, 0.2807, 0.7187], ["H", "2i", 0.0976, 0.6355, 0.5551], ["H", "2i", 0.1837, 0.1213, 0.5442], ["H", "2i", 0.2639, 0.1081, 0.2992], ["H", "2i", 0.2899, 0.6139, 0.0816], ["H", "2i", 0.2723, 0.522, 0.8459], ["H", "2i", 0.3979, 0.3691, 0.2105], ["H", "2i", 0.4373, 0.8522, 0.2367], ["H", "2i", 0.4321, 0.8912, 0.9197], ["O", "2i", 0.1119, 0.3909, 0.3772], ["O", "2i", 0.3773, 0.1989, 0.0312], ["N", "2i", 0.219, 0.6429, 0.506], ["N", "2i", 0.3114, 0.9489, 0.8946], ["S", "2i", 0.1369, 0.8324, 0.7948], ["S", "2i", 0.4107, 0.8038, 0.5435]], "relaxed_in": "r²SCAN+rVV10", "starting_structure": "a measured one from the Crystallography Open Database"}, "ground_state": {"method": "r²SCAN+rVV10", "program": "dft", "energy_above_hull_meV_per_atom": 216, "magnetic_order": "none"}, "notes_on_the_results": {"notes": ["Electrons, whose edge lies at the zone-boundary point k = (0, 0, 0.5): 2.09 mₑ at 7° from the normal to the bc plane, 4.17 at 5° from b and 110 normal to the ab plane, with a harmonic mean of 4.12. Their density-of-states mass, with all bands and valleys, is 4.39 mₑ. At the edge's own wavevector, the next band lies 0.12 eV higher. Among the states within 0.1 eV of the edge, that vertical distance falls to about 0.09 eV."], "on_the_method": {"known_error": "We have no test on crystals of molecules or on bands as narrow as its electrons' and holes', whose masses depend strongly on the functional, and whose real carriers often hop as small polarons."}}, "run_times": {"this_property": ["r²SCAN+rVV10 single point with band energies, 4 runs (60 atoms, 18 k-points): from 29 s (bands at 46 k-points) to 95 s (bands at 320 k-points) on 16 vCPUs (Intel Xeon), summing to 3.8 min.", "BoltzTraP2, band interpolation and Boltzmann transport (60 atoms, 8 bands, 300 irreducible k-points): 4 s on 4 vCPUs (AMD EPYC).", "Together these used 62 vCPU-minutes."]}}